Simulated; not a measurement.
{"material": "amorphous Hf₆₃Al₃₇ oxide", "nominal_atomic_percent": {"Al": 13.14, "Hf": 22.38, "O": 64.48}, "how_its_cells_were_made": "The learned potential PET-MAD-S 1.6 cooled 6 melts of about 101 atoms (starting temperature 3900 to 4400 K) at 86 to 96 K/ps, with its pressure corrected to DFT's, to 45% of their starting temperature, and then to 300 K in a few ps. VASP, in r²SCAN+rVV10 without spin, then relaxed each glass's atoms and volume at 0 K. Springs kept the hot anions from pairing. So fast a quench leaves more disorder than a real glass has, and the composition may really crystallise or unmix.", "cell": "Number 5 of 6. One cell's values scatter about the glass's.", "atoms_in_the_cell": {"Al": 14, "Hf": 23, "O": 67}, "structure": {"method": "A learned potential's quench, last relaxed in r²SCAN+rVV10 by our DFT code.", "cubic_cell_side_angstrom": 10.607, "positions_angstrom": {"Al": [[1.36, 3.4, 3.87], [4.09, 5.27, 1.22], [10.02, 2.91, 5.99], [0.58, 5.15, 1.48], [10.19, 8.35, 2.76], [4.84, 6.99, 9.27], [6.86, 2.37, 5.47], [9.81, 4.99, 7.59], [7.14, 4.12, 2.74], [9.57, 5.73, 4.4], [7.09, 5.13, 5.66], [2.29, 7.64, 1.41], [3.98, 4.41, 5.31], [1.76, 6.38, 4.18]], "Hf": [[0.23, 8.01, 6.73], [9.97, 2.1, 1.57], [6.24, 10.42, 7.63], [2.2, 10.59, 7.94], [6.75, 0.58, 2.76], [2.0, 3.25, 7.59], [4.48, 10.01, 0.33], [9.84, 1.21, 8.53], [3.92, 0.89, 5.23], [2.3, 2.46, 0.06], [9.81, 0.39, 4.73], [5.21, 4.04, 8.6], [3.94, 8.13, 6.68], [8.4, 4.63, 10.43], [9.83, 8.83, 9.95], [4.95, 6.98, 3.83], [7.1, 7.9, 1.06], [7.67, 8.41, 4.9], [4.51, 2.59, 2.57], [1.69, 6.18, 9.44], [2.06, 0.21, 2.6], [7.34, 1.45, 10.33], [7.47, 7.36, 8.03]], "O": [[3.79, 2.71, 9.09], [4.15, 10.13, 6.88], [5.14, 7.99, 0.1], [8.35, 0.98, 1.62], [6.57, 3.72, 6.59], [5.93, 5.97, 8.22], [9.25, 2.56, 10.16], [3.62, 4.38, 7.02], [4.81, 0.61, 3.37], [3.51, 1.1, 1.13], [3.86, 6.82, 2.16], [0.28, 9.94, 8.42], [7.84, 5.06, 4.03], [8.53, 3.74, 1.71], [9.75, 9.14, 5.56], [5.5, 8.34, 5.26], [1.34, 1.65, 8.92], [2.14, 5.86, 0.89], [6.76, 3.38, 9.7], [3.18, 7.22, 4.95], [0.41, 6.63, 5.27], [2.01, 8.8, 6.89], [9.19, 8.39, 1.31], [2.68, 4.82, 4.1], [5.43, 4.62, 2.41], [1.15, 7.96, 10.49], [1.8, 4.21, 9.41], [9.06, 0.04, 10.02], [5.52, 8.35, 8.1], [1.14, 7.42, 2.76], [9.12, 7.37, 3.77], [3.46, 3.64, 1.23], [7.77, 8.29, 9.8], [2.96, 9.26, 1.64], [7.79, 1.15, 8.15], [9.34, 4.66, 5.9], [5.95, 0.96, 5.97], [3.21, 10.0, 9.44], [2.47, 10.34, 4.5], [10.56, 2.1, 3.6], [4.46, 2.85, 4.76], [5.82, 0.27, 9.58], [6.3, 9.81, 1.41], [7.54, 9.15, 6.87], [6.7, 2.58, 3.64], [0.26, 4.97, 3.28], [8.59, 2.04, 5.38], [9.53, 7.81, 8.2], [0.94, 0.99, 0.97], [2.54, 2.14, 3.31], [0.88, 3.46, 1.27], [10.19, 5.6, 0.12], [3.26, 7.04, 8.42], [7.95, 10.28, 4.12], [0.12, 10.01, 3.1], [2.76, 1.59, 6.75], [7.77, 6.7, 6.08], [7.24, 5.94, 0.75], [0.63, 6.01, 7.76], [6.0, 1.91, 1.27], [10.55, 1.1, 6.48], [8.45, 5.46, 8.55], [5.37, 5.51, 5.11], [6.65, 7.74, 3.12], [1.1, 3.43, 5.64], [4.47, 5.39, 10.1], [10.27, 3.28, 7.78]]}}, "density": {"method": "The volume that VASP's r²SCAN+rVV10 gave after the learned potential's quench.", "known_error": "It was 4% from the measured density (root mean square) in 45 oxide glasses and dense films.", "g_per_cm3": 7.73}, "thermal_conductivity": {"method": "Calculated by the harmonic theory of Allen and Feldman, in r²SCAN+rVV10 without spin, by our plane-wave PAW DFT code. That relaxed the cell's atoms again at its volume, to 0.003 eV/Å, and found its force constants by perturbation theory, at 500 eV and Γ. They were interpolated to 4×4×4 wavevectors, with the long-ranged forces of the Born charges. A mode's diffusivity sums its couplings to the others by the heat flux, and we gave that sum's delta function a Gaussian's standard deviation of 1.2 meV, which is four spacings of the lower half of the modes. The modes have Bose–Einstein statistics, and the structure is frozen at every temperature. Anharmonicity, the long free paths of sound waves, any electrons' heat and a film's interfaces are left out.", "known_error": "It usually reads low, and it failed its check on films. For about 55 bulk oxide glasses at room temperature, it gave a median 0.8 of the measured value, and 0.65 to 1.1 for eight in ten. About a quarter of those were measured as diffusivities, which we multiplied by our own heat capacities. For 19 oxide and nitride films the median was 0.8 too, but that range was 0.5 to 1.6, and it predicted the changes between one laboratory's films no better than assuming none. In–Zn and In–Ga–Zn oxides read 0.45 to 0.75, and no oxide of Hf or Zr could be checked. Other temperatures are nearly unchecked, and the cold values can be much lower still, as Si₃N₄'s was at 100 K.", "at_300_k_w_per_m_k": 0.929, "along_x_y_and_z_at_300_k_w_per_m_k": [0.967, 0.898, 0.922], "by_temperature_w_per_m_k": {"100 K": 0.408, "150 K": 0.592, "200 K": 0.738, "250 K": 0.848, "300 K": 0.929, "400 K": 1.03, "500 K": 1.09, "600 K": 1.13}}, "dielectric_response": {"method": "Perturbation theory in r²SCAN+rVV10 by our DFT code, on a shifted 2×2×2 mesh, with the ions' part from the harmonic modes at Γ. One soft mode can dominate that part in a cell.", "known_error": "These weren't themselves checked against measurements. In 356 oxide cells both constants were a median 2% above those of a method in VASP, whose static constant erred by about 25% against measured oxides. That one was 1.6 to 1.8 times too high for five of nine films with much La or Zr, and only 0.4 to 0.6 of the four highest measured constants, those of Nb₂O₅, SrTa₂O₆, LaLuO₃ and a bismuth borate.", "electronic_dielectric_constant": 3.95, "static_dielectric_constant": 17.2, "mean_born_charges_e": {"Al": 3.02, "Hf": 4.91, "O": -2.32}}, "run_times": ["r²SCAN+rVV10 relaxation, perturbation theory with a field and Allen–Feldman sums in our DFT code (104 atoms): 748 s on 16 vCPUs (AMD EPYC)."]}